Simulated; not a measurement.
{"formula": "Ni3Al", "space_group": "Pm-3m", "property": "sound speeds, the Debye temperature, and rough estimates of the thermal conductivity", "method": {"name": "Christoffel's equation for sound, starting from the crystal as relaxed in r²SCAN+D4", "program": "dft", "run_in": "r²SCAN+D4", "by_quantity": ["Debye temperature, longitudinal speed of sound, transverse speed of sound: r²SCAN+D4, from the elastic constants"], "in_general": "The elastic constants, from strained cells in the ground state's own method, give the speeds and the Debye temperature. Cahill's model gives the conductivity of a glass, and Slack's formula a rough one for the crystal, with no scattering calculated and the anharmonicity guessed from Poisson's ratio. In our test on 51 measured crystals, with r²SCAN's elastic constants, Slack's was typically off by a factor of 2.6, either way. The ground state's own program gives the stresses. Our own scripts fit the elastic constants to them, and apply the published formulas."}, "structure": {"cell": {"a": 3.515}, "sites": [["Ni", "3c", 0, 0.5, 0.5], ["Al", "1a", 0, 0, 0]], "relaxed_in": "r²SCAN+D4", "starting_structure": "a calculated one from the Materials Project"}, "values": {"longitudinal_sound_speed_of_a_polycrystal_in_km/s": 6.69, "shear_sound_speed_of_a_polycrystal_in_km/s": 3.67, "Debye_mean_of_the_sound_speeds_in_km/s": 4.01, "highest_sound_speed_in_any_direction_in_km/s": 7.36, "lowest_sound_speed_in_any_direction_in_km/s": 2.68, "acoustic_impedance_of_a_polycrystal_in_MRayl": 52.0, "Debye_temperature_from_the_elastic_constants_in_K": 539, "least_lattice_thermal_conductivity_at_300_K_by_Cahill's_model_in_W/(m_K)": 1.29, "lattice_thermal_conductivity_at_300_K_by_Slack's_formula_in_W/(m_K)": null}, "notes_on_the_results": {"notes": ["Sound, from the elastic constants by the DFT code's r²SCAN+D4: in a polycrystal 6.69 km/s lengthwise and 3.67 in shear, from a bulk modulus of 209 GPa, a shear modulus of 105 GPa and a density of 7.77 g/cm³. Its acoustic impedance is 52.0 MRayl.", "The three waves' speeds in km/s are 6.04, 4.52 and 4.52 along a. Over all directions they range from 2.68 to 7.36.", "Debye temperature: 539 K, from a mean speed of 4.01 km/s, which is over the single crystal's directions and weights the slowest waves most.", "Cahill's model gives 1.29 W/(m K) at 300 K for the conductivity that its lattice would have as a glass, which is roughly the least that it could have.", "In r²SCAN+D4 it is a metal, whose electrons carry and scatter heat, so Slack's estimate is left out.", "A scan of these strained cells with the program dftd4 found no sharp step in D4."]}, "run_times": {"this_calculation": ["r²SCAN+D4 relaxation in a fixed cell for the elastic constants, 3 runs (4 atoms, 21×21×21 k-mesh, spin-polarised, 1 step): 21 to 77 s each on 16 vCPUs (Intel Xeon), summing to 2.7 min.", "dftd4, D4 dispersion coefficients under strain (4 atoms): 1 s on 4 vCPUs (AMD EPYC).", "Together these used 44 vCPU-minutes."]}}